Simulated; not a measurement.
{"formula": "Ag2ScAlTe4", "space_group": "I-4", "property": "band gap", "method": {"name": "HSE06, without phonons or spin–orbit coupling, but for the values that name the coupling", "program": "dft", "known_error": "In our tests on 80 compounds of Cu or Ag, HSE06 missed the measured gap by 0.35 eV on average, and was usually too narrow."}, "notes": ["The change that spin–orbit coupling makes to the gap is from HSE06 made self-consistent with it.", "Coordinates of k are in the reciprocal axes of the conventional cell."], "structure": {"cell": {"a": 6.351, "c": 12.629}, "sites": [["Ag", "2a", 0, 0, 0], ["Ag", "2c", 0, 0.5, 0.25], ["Sc", "2b", 0, 0, 0.5], ["Al", "2d", 0, 0.5, 0.75], ["Te", "8g", 0.2386, 0.2623, 0.63]], "relaxed_in": "r²SCAN+rVV10", "starting_structure": "a calculated one from the Alexandria database"}, "values": {"band_gap_eV": 2.16, "gap_type": "indirect", "valence_top_at": "zone-boundary point k = (0.5, 0.5, 0)", "conduction_bottom_at": "zone-boundary point k = (0, 0, 1)", "least_direct_gap_eV": 2.5, "least_direct_gap_at": "Γ", "band_gap_with_spin_orbit_eV": 2.06, "least_direct_gap_with_spin_orbit_eV": 2.36}, "ground_state": {"method": "r²SCAN+rVV10", "program": "dft", "energy_above_hull_meV_per_atom": 100, "band_gap_eV": 1.58, "band_gap_with_spin_orbit_eV": 1.51, "magnetic_order": "none"}, "run_times": {"this_property": ["HSE06 single point with band energies, 2 runs (8 atoms): 11 s (16 k-points, bands at 1 k-point) and 28 s (4×4×4 k-mesh, bands at 2 k-points) on 16 vCPUs (AMD EPYC).", "HSE06+SOC single point with band energies (8 atoms, 16 k-points, bands at 1 k-point): 59 s on 16 vCPUs (AMD EPYC).", "Together these used 26 vCPU-minutes."]}}